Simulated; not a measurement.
{"formula": "CsCuRuF6", "space_group": "C2/c", "property": "magnetic ordering temperature, exchange couplings and magnons", "method": {"name": "r²SCAN fit to collinear orders' energies, with a classical Monte Carlo", "program": "The DFT code and UppASD 6.0.2", "known_error": "Our tests had too few crystals with such spins to give its error."}, "notes": ["These values belong to the calculated collinear order, which may well not be the real one, and another order would have others.", "The couplings are from the energies of collinear orders, with the relaxed crystal held. 34 runs were made, in cells of up to 36 atoms. The k-meshes have 32 to 64 points.", "The Curie–Weiss temperature is much rougher than an ordering temperature, and can have the wrong sign where couplings compete.", "The remaining notes are on the crystal's structure and ground state.", "r²SCAN can choose the wrong magnetic order, or give one to a crystal that really has none."], "caution": "Some of these results are doubtful; see the notes after them.", "values": {"neel_temperature_K": null}, "structure": {"cell": {"a": 10.279, "b": 10.669, "c": 7.148, "beta": 132.78}, "sites": [["Cs", "4e", 0, 0.3647, 0.25], ["Cu", "4a", 0, 0, 0], ["Ru", "4c", 0.25, 0.25, 0], ["F", "4e", 0, 0.0593, 0.25], ["F", "4e", 0, 0.6773, 0.25], ["F", "8f", 0.2017, 0.1198, 0.1415], ["F", "8f", 0.2051, 0.1364, 0.7458]], "relaxed_in": "r²SCAN", "starting_structure": "a calculated one from the Alexandria database"}, "ground_state": {"method": "r²SCAN", "program": "dft", "energy_above_hull_meV_per_atom": 26, "magnetic_order": "antiferromagnetic"}, "notes_on_the_results": {"notes": ["The fit is too poor for any of the figures below to be given as a value. Such a misfit comes from couplings of more than two spins, from orbitals that are filled differently in different orders, or from longer couplings than could be fitted.", "They are fitted to E = −Σ J e·e over pairs of unit vectors, so a positive J favours parallel spins. There are 7 couplings, out to 6.4 Å, which take in those of longer bonds. Of the couplings, 3 are too small to tell from none, and taken as none. The fit misses the energies by 1.4 meV per spin, where those energies span 19 meV per spin. The spins are Cu 0.9 and Ru 1.1 μB, by the orders' net moments.", "The chief couplings in meV, each with the first atom's number of such neighbours and how their spins lie: Cu–Cu −11.6 (2 at 3.57 Å, opposed); Cu–Ru +6.1 (2 at 3.70 Å, parallel), +1.9 (2 at 3.74 Å, opposed); Ru–Ru +2.7 (2 at 3.77 Å, opposed).", "All of one atom's couplings add up to: Cu +31.5, Ru +2.91 meV. In such a sum each counts as positive where it favours this order. In the model, parallel spins lie 5.1 meV per spin above this order, with the structure held.", "Cooled in UppASD, the model ends in a spiral or canted state, 0.88 meV per spin below this order. That gain is 9.3% of the cooled state's energy. In that state the Cu–Ru pairs at 3.70 Å that are parallel in this order have a mean cosine of +0.72, and the Ru–Ru pairs at 3.77 Å that are opposed in this order have a mean cosine of +0.49. The gain is under twice what the fit misses its own energies by, so it doesn't show which state is really lower.", "In a classical Monte Carlo (UppASD) the cooled state orders at 22 K, against 99 K in mean field. That state isn't the collinear order that was calculated. The Curie–Weiss temperature is +37 K for these classical spins.", "With the same couplings, quantum spins that all had one S would have mean-field and Curie–Weiss temperatures (S + 1)/S times as large as these classical ones. But the model's moments differ in size, and if the real spins do too, no such factor holds.", "The remaining notes are on the crystal's structure and ground state.", "The crystal's relaxation began in space group Imma with 18 atoms in the primitive cell, and didn't keep that symmetry.", "Without a U, the gap in r²SCAN of a compound with moments on an open d shell can be several times too narrow.", "The ground state leaves out spin–orbit coupling, which is strong on Ru, and can change or remove the moments, and with them the order and any gap."]}, "run_times": {"this_property": ["r²SCAN single point, 34 runs (spin-polarised): from 19 s (18 atoms, 4×4×4 k-mesh) to 2.0 min (36 atoms, 32 k-points) on 16 vCPUs, summing to 32 min.", "UppASD, classical Heisenberg Monte Carlo temperature scan with the model's ground state (4 spins and 12 couplings per cell, supercells of some thousands of spins): 23 s on 16 vCPUs (Intel Xeon).", "Together these used 8.7 vCPU-hours."]}}